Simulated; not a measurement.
{"conductor": "Cu (fcc)", "boundary": "Σ13 (320)[001] symmetric tilt boundary", "disorientation_deg": 22.6, "guest": "Si", "series": ["The resistance that guests add to the Σ13 (320)[001] symmetric tilt boundary of Cu (fcc)", "The resistance that Si adds to conductors' grain boundaries"], "method": "Landauer transmission at zero bias between two semi-infinite perfect crystals, from plane-wave PAW DFT in our DFT code, in r²SCAN, PBEsol and LAK (the meta-GGA of Lebeda, Aschebrock and Kümmel), all on one structure. The junction's potential comes from a slab of 98 atoms, with about 15 Å or more of each crystal, k-points that span 38 Å or more, a Gaussian smearing of 0.1 eV and no search for lower electronic states. Each crystal's potential comes from a bulk run of its own. The plane waves fade out smoothly around 450 eV in r²SCAN, 360 eV in PBEsol and 570 eV in LAK. The conductance per area, G, is averaged over the electrons' energies at 300 K, with the atoms at rest, and is summed over 1,783 inequivalent k-points in r²SCAN, which the program refined. With G₁ and G₂ the perfect crystals' ballistic conductances, the specific resistance is 1/G − (1/G₁ + 1/G₂)/2, a formula that takes the arriving electrons' directions to be randomised. 1 fΩ m² is 10⁻¹⁵ Ω m². Those sizes and methods are of the cell with 4.34 guests per nm². The clean boundary has the same cutoffs, in its own repeat.", "structure_found_by": "The clean boundary is flat, ordered and at 0 K. 3,648 trials on interatomic potentials, ranked by the learned potential PET-MAD, proposed its forms. r²SCAN relaxed the best in a periodic bicrystal, whose boundaries are about 13 Å apart, and this is the lowest that ended soundly, or the simplest that ties with it. It was then set between two perfect crystals at r²SCAN's lattice, which were held at the offset of that bicrystal's grains, and r²SCAN relaxed the 19 Å between them again, in a slab with about 7 Å or more of each. At 1.45 guests per nm², a learned potential proposed the guest's sites, r²SCAN relaxed 7 of them, and the lowest sound one was taken. Each denser cell starts from that site in a smaller repeat, with no new search, so it needn't be the lowest form at its coverage, and whether it would form wasn't calculated. Every cell was relaxed as a bicrystal with guests at one of its two boundaries, whose grains could part and slide, and then between perfect crystals as the clean one was. The guests are an ordered array, and not a random one. The dilute guest had no moment over 0.1 μB, so no cell has spin.", "tests": "On 15 ordered grain boundaries in 11 conductors, 25 Å of each crystal in the slab changed the resistance by at most 0.5%. Relaxing a region about 10 Å thicker around each of those boundaries changed its resistance by at most 2%. As a second code, SIESTA with TBtrans repeated 200 of our smaller ordered boundaries in PBEsol, on the same structures and by the same formula. Of those, 95 had a guest, and 183 were drawn at random. It gave no result on 2 more. Our DFT code's whole resistance differed from SIESTA's by a median 1.3%, and by at most 20%. In seven null tests, in which the guest was the host's own atom in a shaken supercell, the resistance came within 1.5% of the clean boundary's, and our margin for a real change is twice that. Without the refined run, what the guests add in the main method moved by a median 0.2% of the clean boundary's resistance, and by at most 3%, in 51 cells of 19 cases. A null test at copper's coherent twin was then 3.6% off, so without that run the margin is 7% at a boundary that reflects under a tenth.", "lab_check": "We found no usable measurement of what a known amount of an impurity adds to a boundary's resistance. On elemental metals' clean boundaries this method missed its lab check, as in earlier studies, since real polycrystals resisted up to several times as much.", "the_dilute_site": {"about": "In r²SCAN, PBEsol and RPBE, on r²SCAN's structures, scaled to each method's lattice, at a fixed length and at 0 K. A negative energy favours the boundary over the guest's lowest site in the bulk. In 20 tests, twice the area moved such an energy by about 0.04 eV on average (3 to 6% of the mean size), and by 0.2 eV at most. The lab check above isn't of these energies.", "sort": "in place of Cu", "distance_from_the_boundary's_plane_A": 1.16, "segregation_energy_eV": {"r²SCAN": -0.31, "PBEsol": -0.31, "RPBE": -0.31}}, "by_coverage": [{"guests_per_nm2": 1.45, "guests'_spacing_along_their_rows_and_between_those_A": [8.4, 8.2], "doubts": ["Some of these results are doubtful; see the notes after them."], "results": {"r²SCAN": {"specific_resistance_fOhm_m2": 0.189, "conductance_per_fOhm_m2": 0.9551, "perfect_crystal's_ballistic_conductance_per_fOhm_m2": 1.17, "percent_of_channels_reflected": 18.1, "program's_estimate_of_the_k_sum's_error_in_the_conductance_percent": 0.7}, "PBEsol": {"specific_resistance_fOhm_m2": 0.183, "conductance_per_fOhm_m2": 0.9619, "perfect_crystal's_ballistic_conductance_per_fOhm_m2": 1.17, "percent_of_channels_reflected": 17.6, "program's_estimate_of_the_k_sum's_error_in_the_conductance_percent": 0.6}, "LAK": {"specific_resistance_fOhm_m2": 0.199, "conductance_per_fOhm_m2": 0.9447, "perfect_crystal's_ballistic_conductance_per_fOhm_m2": 1.16, "percent_of_channels_reflected": 18.8, "program's_estimate_of_the_k_sum's_error_in_the_conductance_percent": 0.7}}, "clean_boundary's_specific_resistance_fOhm_m2": {"r²SCAN": 0.117, "PBEsol": 0.116, "LAK": 0.12}, "added_resistance_fOhm_m2": {"r²SCAN": 0.072, "PBEsol": 0.067, "LAK": 0.079}, "added_as_percent_of_the_clean": {"r²SCAN": 61, "PBEsol": 58, "LAK": 65}, "agreement": "All 3 methods with a value have it raise the resistance, by 58% to 65%.", "in_r²SCAN": {"guest's_neighbours_within_1.25_times_its_shortest_bonds_A": {"Cu": [2.25, 2.34, 2.4, 2.4, 2.41, 2.41, 2.47, 2.47, 2.48, 2.75]}, "widening_over_the_clean_boundary_A": 0.01, "grains'_slide_from_the_start_A": 0.02, "largest_change_in_a_distance_under_3.5_A_from_the_start_A": 0.03, "guest's_Bader_charge_e": 0.2}, "notes_on_the_results": {"doubts": ["In r²SCAN and PBEsol and LAK this cell or the clean one lacks the second, refined self-consistent run, so their difference is less sure."]}}, {"guests_per_nm2": 4.34, "guests'_spacing_along_their_rows_and_between_those_A": [3.6, 6.4], "doubts": ["Some of these results are doubtful; see the notes after them."], "results": {"r²SCAN": {"specific_resistance_fOhm_m2": 0.331, "conductance_per_fOhm_m2": 0.8405, "perfect_crystal's_ballistic_conductance_per_fOhm_m2": 1.16, "percent_of_channels_reflected": 27.8, "program's_estimate_of_the_k_sum's_error_in_the_conductance_percent": 0.3}, "PBEsol": {"specific_resistance_fOhm_m2": 0.316, "conductance_per_fOhm_m2": 0.8521, "perfect_crystal's_ballistic_conductance_per_fOhm_m2": 1.17, "percent_of_channels_reflected": 26.9, "program's_estimate_of_the_k_sum's_error_in_the_conductance_percent": 0.3}, "LAK": {"specific_resistance_fOhm_m2": 0.352, "conductance_per_fOhm_m2": 0.8246, "perfect_crystal's_ballistic_conductance_per_fOhm_m2": 1.16, "percent_of_channels_reflected": 29.0, "program's_estimate_of_the_k_sum's_error_in_the_conductance_percent": 0.4}}, "clean_boundary's_specific_resistance_fOhm_m2": {"r²SCAN": 0.117, "PBEsol": 0.116, "LAK": 0.12}, "added_resistance_fOhm_m2": {"r²SCAN": 0.214, "PBEsol": 0.2, "LAK": 0.232}, "added_as_percent_of_the_clean": {"r²SCAN": 182, "PBEsol": 173, "LAK": 193}, "agreement": "All 3 methods with a value have it raise the resistance, by 173% to 193%.", "in_r²SCAN": {"guest's_neighbours_within_1.25_times_its_shortest_bonds_A": {"Cu": [2.25, 2.35, 2.41, 2.41, 2.41, 2.41, 2.5, 2.5, 2.5, 2.68]}, "widening_over_the_clean_boundary_A": 0.0, "grains'_slide_from_the_start_A": 0.01, "largest_change_in_a_distance_under_3.5_A_from_the_start_A": 0.16, "guest's_Bader_charge_e": 0.2}, "notes_on_the_results": {"doubts": ["In r²SCAN and PBEsol and LAK this cell or the clean one lacks the second, refined self-consistent run, so their difference is less sure."]}}], "the_boundary": {"about": "In r²SCAN, for the clean boundary in the periodic bicrystal. A bond joins atoms within 3.05 Å. An atom is disturbed if its neighbours lie, as a root mean square, over a tenth of the shortest bond from their places in either grain.", "lattice_constants_A": [3.576, 3.576, 3.576], "energy_J_m2": 0.842, "excess_volume_A3_per_A2": 0.23, "repeat's_area_A2": 23.0, "the_boundary's_plane_is": "a mirror", "disturbed_atoms_per_nm2": 34.7, "net_bonds_missing_per_nm2": 13.0, "shortest_distances_A": {"bicrystal": {"Cu–Cu": 2.27}, "bulk": {"Cu–Cu": 2.53}}}, "structure_at_4.34_guests_per_nm2": {"guest's_place_among_the_atoms_between_counted_from_0": 17, "repeat_in_the_plane_A": [[3.5757, 0.0, 0.0], [1.7878, 6.4461, 0.0]], "lower_crystal": {"fills_the_heights_below_A": 3.121, "vectors_A": [[-3.5757, 0.0, 0.0], [-1.7878, -6.4461, 0.0], [0.0, 2.4793, 0.4959]], "atoms_A": [["Cu", 0.0, -0.013, 6.344]]}, "atoms_between_A": [["Cu", 1.788, 4.45, 3.371], ["Cu", 3.576, 0.481, 3.863], ["Cu", 3.576, 2.968, 4.358], ["Cu", 3.576, 5.441, 4.872], ["Cu", 1.788, 1.478, 5.34], ["Cu", 1.788, 3.959, 5.86], ["Cu", 1.788, 6.427, 6.349], ["Cu", 3.576, 2.478, 6.828], ["Cu", 3.576, 4.935, 7.384], ["Cu", 1.788, 0.977, 7.796], ["Cu", 1.788, 3.467, 8.366], ["Cu", 1.788, 5.912, 8.848], ["Cu", 3.576, 2.004, 9.266], ["Cu", 3.576, 4.44, 9.945], ["Cu", 1.788, 0.499, 10.251], ["Cu", 1.788, 2.974, 10.96], ["Cu", 1.788, 5.411, 11.421], ["Si", 3.576, 1.464, 11.555], ["Cu", 3.576, 3.885, 12.692], ["Cu", 1.788, 0.151, 12.701], ["Cu", 3.576, 1.51, 13.802], ["Cu", 1.788, 5.403, 13.989], ["Cu", 1.788, 2.993, 14.501], ["Cu", 1.788, 0.472, 15.164], ["Cu", 3.576, 4.429, 15.456], ["Cu", 3.576, 1.998, 16.138], ["Cu", 1.788, 5.916, 16.547], ["Cu", 1.788, 3.472, 17.034], ["Cu", 1.788, 0.984, 17.593], ["Cu", 3.576, 4.943, 18.016], ["Cu", 3.576, 2.484, 18.57], ["Cu", 0.0, -0.01, 19.043], ["Cu", 1.788, 3.963, 19.534], ["Cu", 1.788, 1.485, 20.053], ["Cu", 3.576, 5.448, 20.521], ["Cu", 3.576, 2.976, 21.038], ["Cu", 3.576, 0.49, 21.528], ["Cu", 1.788, 4.461, 22.02]], "upper_crystal": {"fills_the_heights_above_A": 22.271, "vectors_A": [[3.5757, 0.0, 0.0], [1.7878, 6.4461, 0.0], [0.0, -2.4793, 0.4959]], "atoms_A": [["Cu", 0.0, -0.002, 19.048]]}}, "run_times": ["r²SCAN relaxation between two leads, in our DFT code (66 atoms): 12 s on one H200.", "r²SCAN relaxation of a bicrystal and its third vector, in our DFT code (150 atoms): 16 s on one H100.", "r²SCAN relaxation of a bicrystal and its third vector, in our DFT code (150 atoms): 89 s on 32 vCPUs (AMD EPYC 9755).", "r²SCAN relaxation between two leads, in our DFT code (198 atoms): 627 s on 32 vCPUs (AMD EPYC 9755).", "r²SCAN transmission in our DFT code, 2 runs (98 to 294 atoms): 50 to 413 s each on one H100.", "PBEsol transmission in our DFT code, 2 runs (98 to 294 atoms): 50 to 407 s each on one H100.", "LAK transmission in our DFT code (294 atoms): 529 s on one H100.", "LAK transmission in our DFT code, 2 runs (98 atoms): 562 to 4,037 s each on 32 vCPUs (AMD EPYC, Intel Xeon).", "r²SCAN relaxation of a bicrystal and its third vector, in our DFT code, 2 runs (50 atoms): 28 to 91 s each on 16 vCPUs (AMD EPYC 9755, Intel Xeon).", "r²SCAN relaxation between two leads, in our DFT code (66 atoms): 17 s on one H100.", "r²SCAN transmission in our DFT code (98 atoms): 1,638 s on 32 vCPUs (AMD EPYC 9755).", "PBEsol transmission in our DFT code (98 atoms): 1,611 s on 32 vCPUs (AMD EPYC 9755)."]}